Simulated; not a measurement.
{"formula": "Sr3Ca2Rh2", "space_group": "C2/m", "property": "optical response and colour of a metal", "method": {"name": "r²SCAN", "program": "dft", "known_error": "In our tests on 21 metals, its reflectance near 633 nm missed the measured one by 4 percentage points in the median, but by 19 to 28 in copper, TiN and AuAl₂, and in an earlier test by 38 in VN."}, "notes": ["The spectrum is that of independent particles, without local fields or spin–orbit coupling. The free electrons' damping isn't calculated, but taken as 0.1 eV. The transitions between bands are smeared by 0.1 eV, and their lifetimes, which would smooth peaks and dips, are left out.", "A reflectance is a flat surface's at normal incidence, and the colour is that of its mirror reflection in daylight. They and ε are means over polarisations. The film is free-standing and has that mean ε, and the sunlight is AM1.5G. The sphere is far smaller than the wavelength, and a value for a range is a mean over photon energy.", "The lowest plasmon is taken as the first energy at which ε₁ rises through zero with an ε₂ under 2, or under 5 if that zero is sharp. The strongest peak of energy loss can lie far higher."], "values": {"unscreened_plasma_energy_of_free_electrons_eV": 2.89, "least_unscreened_plasma_energy_over_polarisations_eV": 2.32, "polarisation_of_plasmon_and_onset": "in the direction in which the crystal conducts best", "lowest_plasmon_eV": 6.01, "interband_onset_eV": null, "reflectance_percent": {"450 nm": 49, "550 nm": 49, "633 nm": 54, "650 nm": 55}, "permittivity_at_633_nm": {"ε1": -4.3, "ε2": 13}, "interband_ε2": {"0.5 eV": 42, "0.75 eV": 26, "1 eV": 25, "1.25 eV": 18, "1.5 eV": 18, "2 eV": 12, "3 eV": 6.9, "5 eV": 2.7}, "plasmonic_quality_−ε1/ε2_at_633_nm": 0.33, "colour_CIELAB": {"L*": 76, "a*": 4, "b*": 2, "C*": 4}, "sunlight_absorbed_by_an_opaque_piece_percent": 46, "daylight_through_a_10_nm_film_percent": 39, "width_of_hyperbolic_range_eV": 0.0, "absorption_of_a_small_sphere_in_water_um2_per_um3": {"400 to 700 nm": 29, "700 to 1350 nm": 7.6}, "mean_interband_ε2_from_800_to_2500_nm": 24}, "structure": {"cell": {"a": 13.309, "b": 4.135, "c": 8.768, "beta": 110.53}, "sites": [["Sr", "2a", 0, 0, 0], ["Sr", "4i", 0.1278, 0, 0.4315], ["Ca", "4i", 0.3151, 0, 0.1685], ["Rh", "4i", 0.3184, 0, 0.7919]], "relaxed_in": "r²SCAN", "starting_structure": "a calculated one from the Alexandria database"}, "ground_state": {"method": "r²SCAN", "program": "dft", "energy_above_hull_meV_per_atom": 52, "magnetic_order": "none"}, "notes_on_the_results": {"notes": ["The free electrons' plasma energy is 2.89 eV (3.4 at 3° from a, 2.9 along b and 2.3 nearly perpendicular to the ab plane). The plasmon is given for light polarised in the direction in which the crystal conducts best. With the transitions between bands, the lowest plasmon lies at 6.01 eV, where that polarisation's ε₁ rises through zero and ε₂, with the free electrons' part, is 1.7.", "Up to 8 eV, the mean ε₂ of the transitions between bands has a local peak of 2.2 at 6.6 eV. For light polarised in the direction in which the crystal conducts best, the ε₂ of the transitions between bands is already over 1 at 0.3 eV, the lowest energy that is looked at, so no onset is given. A clear window, in which it stays under 1 just above the plasmon, is looked for only where the plasmon lies under 5 eV.", "At 633 nm, depending on the polarisation, the reflectance runs from 52 to 58%, a contrast of 6 points.", "The absorption of a small sphere of it in water has no strong, clear peak between 0.5 and 5 eV, but rises to 124 μm² per μm³ by 5 eV. The sphere's plasmon needs ε₁ near −3.5 and a small ε₂.", "From 0.40 eV to 1.71 eV, ε₁ is negative for one polarisation and positive for another, and that is the widest of several such stretches. But to count as hyperbolic it has to be larger in size than ε₂ in both, and no such range is 0.05 eV wide. Within that stretch it comes nearest at 0.76 eV, where ε is −13 + 29i at 8° from a and 9.0 + 27i nearly perpendicular to the ab plane."]}, "run_times": {"this_property": ["r²SCAN single point with independent-particle optics (7 atoms, 288 k-points, 139 bands, k·p interpolation between the k-points): 2.2 min on 4 vCPUs (AMD EPYC)."]}}